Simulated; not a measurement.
{"formula": "SrCrO4", "space_group": "I4_1/a", "property": "point defect", "of": {"defect": "interstitial H"}, "method": {"name": "HSE06 supercell at one k-point, with the atoms held where r²SCAN left them after a search in PBEsol, and corrected for its size", "program": "VASP 6.6.1, with our DFT code for the band gap and the permittivities, and pydefect 0.10.1 for the correction"}, "notes": ["Charges from +1 to −1 were calculated, in a supercell of 60 atoms whose images lie 10.3 Å apart. There, at one mean-value k-point, away from Γ, VASP relaxed eleven defect structures with PBEsol, and then, with r²SCAN, the best at each charge that the defect held. A relaxation stops, often at its first step in the second functional, once it is predicted to gain under 4 meV more in the first or 8 meV in the second, and that gain is counted. One that runs out of steps may have up to 50 meV left. The size correction (after Kumagai and Oba) uses a static permittivity of 8.1 to 12.0 by axis.", "Only its likeliest places were calculated, so a lower one may have been missed. Only the nearest neighbours are listed, so longer bonds may be left out.", "In such a compound of Cr, HSE06's gap may be too wide as well as too narrow, and the levels' depths err with it.", "The remaining notes are on the crystal's structure and ground state.", "In a chromate or an alkali metal's vanadate, the gap in r²SCAN can be too wide, as four were by 15 to 23% in our tests."], "caution": "Some of these results are doubtful; see the notes after them.", "structure": {"origin_choice": 2, "cell": {"a": 5.189, "c": 12.325}, "sites": [["Sr", "4a", 0, 0.25, 0.125], ["Cr", "4b", 0, 0.25, 0.625], ["O", "16f", 0.1067, 0.0101, 0.6995]], "relaxed_in": "r²SCAN", "starting_structure": "a calculated one from the Open Quantum Materials Database"}, "values": {"host_band_gap_eV": 3.85, "stable_charges": [1, 0], "transition_levels": [{"charges": "+1/0", "above_valence_band_eV": 2.22, "below_conduction_band_eV": 1.63}]}, "ground_state": {"method": "r²SCAN", "program": "our DFT code", "energy_above_hull_meV_per_atom": 14, "magnetic_order": "none"}, "notes_on_the_results": {"notes": ["VASP then ran HSE06 on two of the defect's structures and on the perfect cell, with the atoms held. Those are the states that were stable in r²SCAN or might become so, and the hybrid hasn't tested any other charge. The valence-band top is the perfect cell's highest level, moved by r²SCAN's step from its k-point to the true top, and the gap of 3.8 eV is HSE06's by our DFT code.", "As the Fermi level rises through the gap, the defect's charge goes from +1 to 0. (+1/0) lies 2.22 eV above the valence-band top and 1.63 eV below the conduction-band bottom. No negative state was found to be stable in the gap.", "Counting from the valence-band top, the study from r²SCAN's energies, in the same gap, has (+1/0) at 2.61 eV.", "At a charge of +1, it has 1 O at 1.09 Å. At a charge of 0, with one unpaired electron and 87% of the atoms' spin on one Cr, it has 1 O at 1.02 Å.", "At a charge of +1, HSE06 leaves a force of 0.7 eV/Å, net of any in the perfect cell, on an atom, so that state might gain up to some tenths of an eV by relaxing.", "The remaining notes are on the crystal's structure and ground state.", "The crystal lies 14 meV per atom above another structure of this formula, a measured one (COD 9014695) in space group P2_1/c."], "on_the_method": {"known_error": "This sort of defect wasn't checked systematically, but donors' levels deeper than 0.1 eV were 0.3 eV from measured ones on average, and anion vacancies' 0.5 eV."}}, "run_times": {"this_property": ["Our DFT code, r²SCAN single point (12 atoms, 75 k-points): 6 s on 4 vCPUs (Intel Xeon 6975P-C).", "Our DFT code, HSE06 single point with band energies (12 atoms, 75 k-points, bands at 2 k-points): 30 s on 16 vCPUs (Intel Xeon).", "Our DFT code, r²SCAN single point with band energies (12 atoms, 128 k-points, bands at 4 k-points): 11 s on 4 vCPUs (Intel Xeon).", "Our DFT code, r²SCAN DFPT Γ-point phonons, permittivity and Born charges with their ground state (12 atoms, 128 k-points, further k-points of its own for the field's response): 23 s on 16 vCPUs (AMD EPYC).", "pydefect, finite-size charge corrections, 12 runs: 2 to 3 s each on 4 vCPUs (AMD EPYC), summing to 31 s.", "Its runs, timed or not, include those on the perfect crystal, and the semilocal search for the defect's structures."]}}